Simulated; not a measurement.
{"formula": "BiF5", "space_group": "C2/c", "property": "Bader charges", "method": {"name": "r²SCAN+rVV10, with Bader's analysis of the density", "program": "our DFT code", "known_error": "In our tests on over 100 crystals, our DFT code's and VASP's mean charges of an element differed by 0.01 e in the median, and by about 0.3 e at most, in perchlorates, where our DFT code's match a calculation with all the electrons."}, "notes": ["Sites are numbered by element in the order of the structure's list, and are given only where an element's atoms differ by 0.05 e or more.", "A Bader charge is not an oxidation state: in a salt it's usually smaller, and in an alloy it also counts how the atoms share the space.", "Our own script averages the atoms' charges, and gives any maximum of the density on a bond between two like atoms of a non-metal or metalloid to those atoms.", "The values leave out spin–orbit coupling.", "The remaining notes are on the crystal's structure and ground state.", "The gap of a halide in r²SCAN+rVV10 is typically 25 to 35% too narrow, by our tests."], "caution": "The crystal's structure or ground state is in some doubt; see the notes after the results.", "structure": {"cell": {"a": 9.681, "b": 4.891, "c": 7.96, "beta": 115.15}, "sites": [["Bi", "4a", 0, 0, 0], ["F", "4e", 0, 0.1624, 0.25], ["F", "8f", 0.0952, 0.3296, 0.9542], ["F", "8f", 0.2025, 0.1582, 0.6457]], "relaxed_in": "r²SCAN+rVV10", "starting_structure": "a calculated one from the Materials Project"}, "values": {"mean_charges_e": {"Bi": 3.0, "F": -0.6}, "charges_of_unlike_sites_e": {"F1": -0.67, "F2": -0.58, "F3": -0.58}, "mean_basin_volumes_Å3": {"Bi": 11.9, "F": 14.7}}, "ground_state": {"method": "r²SCAN+rVV10", "program": "our DFT code", "energy_above_hull_meV_per_atom": 7, "magnetic_order": "none"}, "notes_on_the_results": {"notes": ["The remaining notes are on the crystal's structure and ground state.", "The crystal's relaxation moved far from the starting structure.", "The crystal lies 7 meV per atom above another structure of this formula, a measured one (COD 1537392) in space group I4/m."]}, "run_times": {"this_property": ["Our DFT code, r²SCAN+rVV10 single point with Bader charges (12 atoms, 240 k-points): 9 s on 16 vCPUs (AMD EPYC)."]}}